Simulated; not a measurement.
{"kind": "the pinning of a ferroelectric domain wall by a point defect", "material": "AlN", "phase": "wurtzite (P6₃mc), whose non-polar parent has flat hexagonal layers. That phase is assumed, and needn't be the stable one, nor switch in practice", "condition": "on its own relaxed lattice", "wall": "180° wall on (10-10), the zigzag inversion boundary IDB*", "defect": "a vacancy of Al, with a charge of −3", "site": "at (0.333, 0.667, 0) of the non-polar parent's cell", "method": "Plane-wave PAW DFT at 0 K, with no applied field and no zero-point energy, in our DFT code, whose builds are named with the runs below. The main method is r²SCAN+rVV10, on whose forces the structures were relaxed. The periodic cell has 432 sites and two walls, and is 24 Å long. Its vectors are held at the clean cell's, midway through a step. The defect repeats every 12.4 Å along the wall, one to 185 Å², and every energy is for that area. A uniform background balances its charge, with no correction. Its images make a charged sheet, whose field can attract a wall that is more polarisable than a domain. One wall was put at 4 places, 2.7 Å apart. At each, the defect began on its own site, wherever the switching had carried that, and its diffusion wasn't searched. Deep in a domain the defect lies 7.2 Å or more from either wall. Each time DFT relaxed it, the learned potential PET-MAD then relaxed 11 shaken copies, and DFT tried the lowest other forms that it found, and those from the wall's other places, if any. A wall's stated distance leaves out any slide or lean of under a fifth of a step. At its lowest place, the host's moves and any empty site count from a clean cell whose wall lies only about there, which can shift them by 0.1 Å or more. A climbing elastic band joins each place to the next. It began on the clean wall's path, and on another too where PET-MAD found a lower one from other orders of the moving rows. The wall was held flat, so that all the rows of atoms in one plane reverse together, and PET-MAD proposed the band's steps. A wall that moves row by row meets lower barriers. The values in r²SCAN, PBEsol, LDA and HSE06 are single points on the main method's structures, stretched to each one's own lattice, which tend to agree better than separate relaxations would. Our DFT code's energies are on a shifted 2×2×1 k-mesh, at a cutoff of 540 eV (510 in HSE06). Its search for lower electronic states was on for each of those points, which were closed shells, without spin.", "numerical_checks": "For 55 cases in AlN, GaN and ZnO, a cell of 1.5 or 2 times the area, with longer columns, changed 54 bindings by 0.012 eV on average (7% of their mean size, and 0.15 eV at most, though some under 0.04 eV rose by half or more), and one by 0.22 eV, or 46% (GaN's N vacancy with a charge of +3, which took another form in the wider cell). But the barrier through the defect, less the clean wall's, fell in 46 of the 47 that have one, on average by about 100% of its mean size, and in nine enough to change its sign. For three defects in PbTiO₃, at 2.25 times the area, those two changes were 27% and 87%. For six at HfO₂'s Pbca wall, at twice the area, they were 7% and 104%, and for a charged vacancy the second changed sign. At another of HfO₂'s (010) walls three bindings fell by 8 to 38%, most for a charged vacancy that had held the wall partway through a step. So barriers, and such bindings, hold only for the cell that is named. Other walls of fluorites, and the niobates, hadn't been compared so. In 16 cases VASP's bindings on the same structures differed by 4% on average. Three times as many shaken copies changed none of 15 defects in AlN, HfO₂ and PbTiO₃ by over 1 meV, but shakes can miss a lower form altogether. Only fluorites can have had such starts, and the method says if they did. ", "series": ["The 180° wall on (10-10), the zigzag inversion boundary IDB*, in AlN, on its own relaxed lattice, with a defect at (0.333, 0.667, 0) of the non-polar parent's cell, in a supercell of 432 sites, changing the defect", "The 180° wall on (10-10), the zigzag inversion boundary IDB*, in AlN, with a vacancy of Al, with a charge of −3, at (0.333, 0.667, 0) of the non-polar parent's cell, changing the cell's width"], "lab_check": "No measured barrier or binding energy was found, nor any directly measured wall energy, so those are unchecked. The main method met five of six marks on walls' structure and gap, which were set beforehand. At GaN's (10-10) wall one domain's Ga layers lie 7.5 pm along c from the other's N layers, against a measured 8 ± 1 (7% less), and the wall expands by 4.7 pm, against 0 ± 4, which is the miss (1.7% of the planes' spacing; Labat et al., doi:10.1021/acsnano.5b03857). That plane is lower than (11-20), as is seen. The gap there is unchanged within 0.4%, where luminescence suggests a fall of 0.55% (arXiv:1607.04036). That met its mark only barely, so small changes of a gap shouldn't be trusted. In GaN with 31% Sc, the steps between facing columns are 2% larger for the metals, and 15% smaller for N, than those imaged in a film that its authors modelled at that share (arXiv:2312.08645).", "frame": "The wall lies in the xy plane, with the domain A above it and B below, and a step moves it upwards, so that B grows. From the non-polar parent, A's cations are shifted against its anions towards +x, and B's towards −x, and at a 90° wall both towards +z as well. A row is a line of atoms along x.", "meanings": "The binding energy is how far the lowest of the wall's places lies below the defect deep in the domain that it prefers. It's about zero or negative for a defect that repels the wall. The highest climb is the largest rise from any place to a later one as the wall passes, where steps beyond those calculated are taken to have the clean barrier.", "binding_energy_eV": {"r²SCAN+rVV10": 0.714, "r²SCAN": 0.694, "PBEsol": 0.686, "LDA": 0.708, "HSE06": 0.699}, "energy_deep_in_B_less_that_deep_in_A_eV": {"r²SCAN+rVV10": 0.0, "r²SCAN": 0.0, "PBEsol": 0.0, "LDA": 0.0, "HSE06": -0.001}, "clean_wall's_barrier_eV": {"r²SCAN+rVV10": 6.034, "r²SCAN": 6.017, "PBEsol": 5.594, "LDA": 5.791, "HSE06": 5.947}, "barrier_of_the_step_through_the_defect_upwards_and_downwards_eV": {"r²SCAN+rVV10": [5.132, 4.084], "r²SCAN": [5.124, 4.085], "PBEsol": [4.754, 3.766], "LDA": [4.917, 3.899], "HSE06": [5.061, 4.024]}, "highest_climb_to_pass_the_defect_upwards_and_downwards_eV": {"r²SCAN+rVV10": [6.748, 6.748], "r²SCAN": [6.711, 6.718], "PBEsol": [6.279, 6.28], "LDA": [6.499, 6.499], "HSE06": [6.646, 6.652]}, "agreement": "The methods agree on the sign of the defect's binding energy to the wall, and span 4% of the largest value. The methods agree on the sign of the barrier of the step through the defect, as the mean of its two directions, less the clean wall's, and span 6% of the largest value. The methods agree on the sign of the highest climb to pass the defect, in the harder direction, less the clean wall's barrier, and span 4% of the largest value.", "as_the_wall_passes": {"states": ["defect deep in A", "wall 3.6 Å below the defect", "top of band 1", "wall 0.9 Å below the defect", "top of band 2", "wall 1.8 Å above the defect", "top of band 3", "wall 4.5 Å above the defect", "defect deep in B"], "energies_eV": {"r²SCAN+rVV10": [0.0, -0.11, 6.032, -0.714, 4.418, 0.334, 5.872, 0.052, 0.0], "r²SCAN": [0.0, -0.112, 6.024, -0.694, 4.43, 0.345, 5.849, 0.052, 0.0], "PBEsol": [0.0, -0.092, 5.586, -0.686, 4.068, 0.301, 5.448, 0.047, 0.0], "LDA": [0.0, -0.095, 5.788, -0.709, 4.208, 0.309, 5.637, 0.049, 0.0], "HSE06": [0.0, -0.106, 5.952, -0.7, 4.361, 0.338, 5.782, 0.051, -0.001]}}, "in_r²SCAN+rVV10": {"clean_wall_energy_mJ_per_m2": 257, "single_domain": {"lattice_Å": {"a": 3.104, "c": 4.973}, "change_of_polarisation_as_the_wall_passes_by_Berry_phases_µC_per_cm2": 269.7}, "deep_in_A": {"a vacancy of Al": {"distances_of_the_nearest_counter_ions_from_the_empty_site_Å": [2.09, 2.09, 2.11, 2.32, 3.11]}, "furthest_move_of_a_host_atom": "N, by 0.42 Å"}, "deep_in_B": {"a vacancy of Al": {"distances_of_the_nearest_counter_ions_from_the_empty_site_Å": [2.09, 2.09, 2.11, 2.32, 3.11]}, "furthest_move_of_a_host_atom": "N, by 0.43 Å"}, "at_the_lowest_of_the_wall's_places": {"a vacancy of Al": {"distances_of_the_nearest_counter_ions_from_the_empty_site_Å": [2.04, 2.04, 2.04, 2.49, 3.08]}, "furthest_move_of_a_host_atom": "N, by 0.58 Å"}}, "from_the_last_filled_level_to_the_first_empty_one_on_the_k-mesh_deep_in_A_deep_in_B_and_at_the_lowest_place_eV": {"about": "The charged sheet bends the bands across this cell, which can narrow these by 1 eV or more, and in a squat cell its images can widen them. So they're neither the crystal's gap nor a lone defect's level.", "r²SCAN+rVV10": [3.19, 3.2, 3.31], "HSE06": [3.96, 3.96, 4.08], "with_the_walls_and_no_defect": {"r²SCAN+rVV10": 5.18, "HSE06": 5.93}}, "structure_in_r²SCAN+rVV10": {"about": "The atoms within 3.9 Å of the defect at the lowest of the wall's places, in Å from it.", "atoms": ["N -0.071 0.000 -2.039", "N -0.600 -1.700 0.958", "N -0.600 1.700 0.958", "N 2.486 0.000 -0.123", "Al 1.724 0.000 -1.798", "Al -2.384 -1.532 0.844", "Al -2.384 1.532 0.844", "Al 0.011 -1.543 2.624", "Al 0.011 1.544 2.624", "Al 2.480 1.555 0.843", "Al 2.481 -1.555 0.843", "Al -0.002 -3.075 0.007", "Al -0.003 3.075 0.007", "N -3.082 0.000 0.019", "Al -0.663 1.532 -2.727", "Al -0.663 -1.532 -2.727", "Al -3.092 0.000 -1.846", "N -0.575 0.000 3.576", "N 1.921 -1.549 2.666", "N 1.920 1.549 2.666", "N -0.102 3.120 -1.894", "N -0.102 -3.120 -1.893", "N 1.931 -3.118 -0.024", "N 1.931 3.118 -0.024"]}, "run_times": ["r²SCAN+rVV10 relaxation of the unit cell in our DFT code, with starts or steps proposed by the learned potential PET-MAD, and its Berry phases (4 atoms): 26 s on 8 vCPUs (AMD EPYC).", "r²SCAN+rVV10 relaxations and elastic bands of a clean wall in our DFT code, with starts or steps proposed by the learned potential PET-MAD (36 atoms): 259 s on 8 vCPUs (AMD EPYC).", "r²SCAN+rVV10 single points in our DFT code, with a search for lower electronic states (36 atoms): 39 s on 8 vCPUs (AMD EPYC).", "r²SCAN+rVV10 relaxations and elastic bands of the clean wall in the defect's cell, in our DFT code, with starts or steps proposed by the learned potential PET-MAD (432 atoms): 4,038 s on 32 vCPUs (AMD EPYC).", "r²SCAN+rVV10 relaxations of the defect with the wall at one place, in our DFT code, with starts or steps proposed by the learned potential PET-MAD, 6 runs (431 atoms): 261 to 389 s each on 16 vCPUs (AMD EPYC).", "r²SCAN+rVV10 relaxations in our DFT code, where the defect's forms at the wall's places differed, from each other's (431 atoms): 153 s on 16 vCPUs (AMD EPYC).", "r²SCAN+rVV10 elastic bands of one step of the wall, in our DFT code, with starts or steps proposed by the learned potential PET-MAD, 3 runs (431 atoms): 3,746 to 4,632 s each on 16 vCPUs (AMD EPYC).", "r²SCAN+rVV10 single points in our DFT code, with a search for lower electronic states, 2 runs (431 to 432 atoms): 626 to 950 s each on 16 vCPUs (AMD EPYC).", "r²SCAN relaxation of the unit cell in our DFT code, with starts or steps proposed by the learned potential PET-MAD, and its Berry phases (4 atoms): 22 s on 8 vCPUs (AMD EPYC).", "r²SCAN single points in our DFT code, with a search for lower electronic states, 2 runs (431 to 432 atoms): 438 to 797 s each on 16 vCPUs (AMD EPYC).", "PBEsol relaxation of the unit cell in our DFT code, with starts or steps proposed by the learned potential PET-MAD, and its Berry phases (4 atoms): 20 s on 8 vCPUs (AMD EPYC).", "PBEsol single points in our DFT code, with a search for lower electronic states, 2 runs (431 to 432 atoms): 320 to 1,083 s each on 16 vCPUs (AMD EPYC).", "LDA relaxation of the unit cell in our DFT code, with starts or steps proposed by the learned potential PET-MAD, and its Berry phases (4 atoms): 17 s on 8 vCPUs (AMD EPYC).", "LDA single points in our DFT code, with a search for lower electronic states, 2 runs (431 to 432 atoms): 318 to 621 s each on 16 vCPUs (AMD EPYC).", "HSE06 relaxation of the unit cell in our DFT code, with starts or steps proposed by the learned potential PET-MAD (4 atoms): 19 s on 8 vCPUs (AMD EPYC).", "HSE06 single points in our DFT code, with a search for lower electronic states, 2 runs (431 to 432 atoms): 184 to 323 s each on one H200."]}